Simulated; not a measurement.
{"formula": "Ca3Ni4Ga2", "space_group": "C2/m", "property": "Bader charges", "method": {"name": "r²SCAN, with Bader's analysis of the density", "program": "our DFT code", "known_error": "In our tests on over 100 crystals, our DFT code's and VASP's mean charges of an element differed by 0.01 e in the median, and by about 0.3 e at most, in perchlorates, where our DFT code's match a calculation with all the electrons."}, "notes": ["Sites are numbered by element in the order of the structure's list, and are given only where an element's atoms differ by 0.05 e or more.", "A Bader charge is not an oxidation state: in a salt it's usually smaller, and in an alloy it also counts how the atoms share the space.", "Our own script averages the atoms' charges, and gives any maximum of the density on a bond between two like atoms of a non-metal or metalloid to those atoms.", "Electrons between the atoms, as in an electride, count as an atom's unless the density has a maximum there."], "values": {"mean_charges_e": {"Ca": 1.33, "Ni": -0.8, "Ga": -0.38}, "charges_of_unlike_sites_e": {"Ca1": 1.37, "Ca2": 1.3, "Ni1": -0.92, "Ni2": -0.69}, "mean_basin_volumes_Å3": {"Ca": 14.6, "Ni": 20.0, "Ga": 21.2}}, "structure": {"cell": {"a": 10.247, "b": 4.075, "c": 8.15, "beta": 102.48}, "sites": [["Ca", "2a", 0, 0, 0], ["Ca", "4i", 0.3779, 0, 0.6191], ["Ni", "4i", 0.0903, 0, 0.6389], ["Ni", "4i", 0.2556, 0, 0.9167], ["Ga", "4i", 0.3188, 0, 0.2219]], "relaxed_in": "r²SCAN", "starting_structure": "a calculated one from the Open Quantum Materials Database"}, "ground_state": {"method": "r²SCAN", "program": "our DFT code", "energy_above_hull_meV_per_atom": 0, "magnetic_order": "none"}, "run_times": {"this_property": ["Our DFT code, r²SCAN single point with Bader charges (9 atoms, 576 k-points): 18 s on 16 vCPUs (AMD EPYC)."]}}